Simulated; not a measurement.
{"property": "binding of a point defect to a dislocation", "host": "Si", "host_structure": "diamond-cubic", "dislocation": "30° Shockley partial", "burgers_vector": "1/6⟨112⟩, 2.22 Å long", "line": "⟨110⟩", "glide_plane": "{111}", "form": "glide set, with its core atoms paired along the line", "defect": "Pd in place of Si", "series": ["Substitutes for Si, and its vacancy, at the 30° Shockley partial in Si, by defect", "Pd in place of Si at the dislocations of Si, by dislocation", "Substitutional Pd at the 30° Shockley partial in diamond-cubic elements, by host"], "definition": "The defect's energy in the perfect crystal less that at its best place found at the core, each over the same cell without it, so that a positive value means attraction. The defect is defined by the atoms added and removed, and may take any shape. The main value has the Fermi level at the middle of each method's own gap, and on each side the charge that HSE06 makes stable there, among those found. The cores' own bands keep their filling.", "cell": "A periodic cell of 576 atoms, 15.4 Å long along the line, has two straight dislocations of opposite sign, joined by a ribbon of intrinsic stacking fault. Each lies 18 Å from the nearest other, and the cell was strained to cancel its mean stress, except along the line. One dislocation takes the defect.", "method": "Plane-wave PAW DFT in our DFT code, at 0 K, with no vibrations or spin–orbit coupling. Every run has a cutoff of 330 eV (the middle of its fade, and below the program's default for many elements) and Gaussian smearing of 0.01 eV. r²SCAN relaxed the structures, at its own lattice. The values in HSE06 and a dielectric-dependent r²SCAN hybrid (8.5% exact exchange, which is 1/ε∞ in r²SCAN) are single points on those. Each supercell's energy follows our DFT code's search for lower electronic states, magnetic ones included. The reference is a perfect supercell of 576 atoms with the same length along the line. Forces are under 0.02 eV/Å, at the k-point (¼, ¼, ¼). Charged cells have Kumagai and Oba's correction, with r²SCAN's static permittivity (a mean of 11.7), and the two cells are aligned by the potential at the atoms farthest from the cores. A charge counts only where our own test finds its carriers bound to the defect, and not spread through the cell or along a core. A carrier that only a hybrid's own relaxation would trap is missed.", "search": "At the core the learned potential PET-MAD made 79 relaxations, from unlike sites and from random leaps. At each charge of the main search another learned potential relaxed 59 starts. DFT relaxed 14 structures: the lowest of those and some sites picked for their strain or bonding, and at other charges its own lowest and some with a bond opened. The perfect crystal was searched likewise, with 6 in DFT.", "known_errors": "This kind of calculation missed its small check against measurements. In Si, r²SCAN binds neutral O 44% and neutral B 90% more strongly than measured, and neutral Au 53% more weakly, though measurements average over sites. A weaker check of sites, mostly against images of nitride alloys, passed with 9 of 10: in eight cases in GaN, AlN and diamond (four from one experiment) r²SCAN puts the solute on the observed side of the core, as its size alone would, and in GaN it picks the dislocation that gathers more Al, but not the one that gathers more Mg. Binding energies in other hosts, and the charge levels, are unchecked. In 15 repeats, a cell with 1.8 times the atoms changed r²SCAN's binding by 0.025 eV (3%) on average, and by up to 0.08 eV (20%) for a charged dopant in GaAs. In 5, a longer line changed it by 0.016 eV (1%) on average. In 29 random cases, two searches from different seeds, one twice as wide and neither with exchanges of atoms, gave main values within 0.05 eV in 25. For a vacancy and an interstitial in SiC they differed by 0.6 and 0.7 eV (19 and 66%). In 6 cases the energy at some charge differed by over 0.1 eV, so the other charges and the levels are less sure. On 67 bindings in 14 semiconductors, r²SCAN in VASP differed by 0.024 eV (2%) on average, and at most by 0.18 eV (43%), for Cu in InP. That leaves out five in which VASP ended in another spin state, and those in which it gave no value. In 58 tests of r²SCAN, PBEsol and RPBE on small cells, these settings gave forces within 0.5% of those at 600 eV with the default cores.", "charge": {"at_the_core": 0, "in_the_perfect_crystal": 0}, "binding_energy_eV": {"r²SCAN": 1.19, "HSE06": 1.33, "dielectric-dependent r²SCAN hybrid": 1.26}, "agreement": "All find attraction. They span 0.14 eV, or 11% of their mean size.", "by_charge": {"+2": {"r²SCAN at the core": "leaves holes in a band", "r²SCAN in the perfect crystal": "4 Si at 2.38–2.39 Å, 0.0 μB"}, "+1": {"r²SCAN at the core": "not calculated", "r²SCAN in the perfect crystal": "4 Si at 2.36–2.38 Å, 1.0 μB"}, "0": {"r²SCAN at the core": "4 Si at 2.36–2.39 Å, 0.0 μB", "r²SCAN in the perfect crystal": "4 Si at 2.34–2.36 Å, 0.0 μB", "binding_eV": {"r²SCAN": 1.19, "HSE06": 1.33}}, "−1": {"r²SCAN at the core": "4 Si at 2.35–2.36 Å, 1.0 μB", "r²SCAN in the perfect crystal": "4 Si at 2.32–2.35 Å, 1.0 μB", "binding_eV": {"r²SCAN": 1.31, "HSE06": 1.42}}, "−2": {"r²SCAN at the core": "4 Si at 2.33–2.34 Å, 0.0 μB", "r²SCAN in the perfect crystal": "4 Si at 2.32 Å, 0.0 μB, and metastable, as freeing carriers to a band gains 0.24 eV"}}, "charge_levels": {"about": "Transitions between the charges that count, in eV above the perfect crystal's valence edge, so with no shallow, hydrogen-like ones. HSE06 has only the charges that r²SCAN makes stable in or near its gap, at the core or in the crystal. The core's are given only within the window in which the clean core stays neutral, as judged by the clean array's bands and by opening a bond to trap two carriers.", "r²SCAN": {"crystal's_gap": 0.77, "in_the_perfect_crystal": {"+1/0": 0.24, "0/−1": 0.66}, "window": [0.14, 0.73], "at_the_core": {"0/−1": 0.54}, "binding_eV_with_the_Fermi_level_at_the_window's_ends": [1.1, 1.31]}, "HSE06": {"crystal's_gap": 1.15, "in_the_perfect_crystal": {"+2/+1": 0.07, "+1/0": 0.36, "0/−1": 0.87}, "window": [0.16, 1.11], "at_the_core": {"0/−1": 0.78, "−1/−2": 1.05}, "binding_eV_with_the_Fermi_level_at_the_window's_ends": [1.13, 1.48]}}, "by_place": {"about": "r²SCAN's binding at each unlike place that it relaxed, with the charge 0 there and in the perfect crystal.", "columns": ["x from the core's middle (Å)", "y", "the clean site's volume (% over the crystal's)", "nearest atoms", "binding (eV)"], "rows": [[1.9, -0.2, 8.2, "4 Si at 2.36–2.39 Å", 1.19], [-1.8, -0.2, 8.3, "4 Si at 2.37–2.38 Å", 1.13], [0.3, 0.7, 1.9, "5 Si at 2.34–2.86 Å", 1.08], [-0.2, 0.7, 1.1, "4 Si at 2.33–2.45 Å", 1.05], [-1.1, 3.7, -5.0, "4 Si at 2.33–2.34 Å", 0.58], [-9.6, -9.0, 0.1, "4 Si at 2.33–2.36 Å", 0.06, "between the dislocations"]]}, "structures_in_r²SCAN": {"about": "Of the main states. Atoms are given in Å from the guest, with z along the line, and at the core y normal to {111}. The crystal's nearest neighbours are 2.36 Å apart. A Löwdin charge depends on its basis, and suits only a comparison of the two places.", "clean_core": {"period_ang": 7.7, "in_7.70_ang_of_line": {"rings_of_3_4_5_or_7_atoms": {"5": 3}, "atoms_without_their_four_usual_neighbours": {}}, "shortest_and_longest_bonds_ang": {"Si–Si": [2.31, 2.46]}, "least_and_greatest_bond_angle_deg": [90, 126]}, "at_the_core": {"ang_from_the_core's_middle": 1.9, "side": "level with its middle", "clean_site's_Voronoi_volume_percent_over_the_crystal's": 8.2, "clean_site's_neighbours": {"Si": 4}, "electron's_potential_energy_at_the_clean_site_over_the_far_atoms'_eV": -0.14, "nearest_atoms": "4 Si at 2.36–2.39 Å", "ang_off_its_site": 0.1, "host_atoms_that_moved_over_0.3_bonds": 0, "Lowdin_charge_e": 0.33, "moment_added_to_the_cell_muB": 0.0, "atoms": ["Pd 0.00 0.00 0.00", "Si -0.08 -2.25 -0.70", "Si 1.18 0.65 -1.95", "Si -1.73 1.11 1.20", "Si 1.18 0.93 1.86", "Si 0.97 -3.00 1.33", "Si 3.37 0.06 1.67", "Si -1.83 3.31 0.40", "Si 0.20 0.07 3.81", "Si 1.37 3.08 -1.79", "Si -3.78 0.07 0.66", "Si -2.39 -2.98 -0.93", "Si -0.12 -2.25 3.30", "Si 0.25 -0.01 -4.01", "Si 3.42 -0.01 -2.13", "Si 0.37 4.05 0.14", "Si 1.42 3.26 2.06", "Si 1.02 -3.17 -2.53", "Si -1.85 1.11 3.61", "Si 3.24 -2.31 1.47"]}, "in_the_perfect_crystal": {"nearest_atoms": "4 Si at 2.34–2.36 Å", "ang_off_its_site": 0.14, "host_atoms_that_moved_over_0.3_bonds": 0, "Lowdin_charge_e": 0.38, "moment_added_to_the_cell_muB": 0.0, "relaxation_volume_from_the_cell's_pressure_ang3": -2.1, "atoms": ["Pd 0.00 0.00 0.00", "Si -0.22 2.32 -0.19", "Si 1.21 -0.98 1.76", "Si -2.25 -0.68 -0.17", "Si 1.09 -0.87 -1.91", "Si -0.01 -0.08 3.63", "Si 2.09 3.01 -0.13", "Si -1.19 3.12 1.79", "Si -2.20 -3.08 -0.13", "Si -3.38 -0.02 1.79", "Si 3.36 -0.09 1.83", "Si -0.03 -0.05 -3.87", "Si 3.31 -0.07 -2.01", "Si 1.13 -3.29 1.84", "Si 1.10 -3.21 -2.02", "Si -1.22 3.17 -2.11", "Si -3.41 -0.01 -2.08"]}}, "run_times": ["r²SCAN relaxation of the host alone in the dipole's cell, with a search for lower electronic states, in our DFT code (576 atoms): 293 s on 32 vCPUs (AMD EPYC).", "a search of a defect's sites and shapes, with the learned potential PET-MAD, 2 runs (576 atoms): 283 to 329 s each on 16 vCPUs (Intel Xeon).", "r²SCAN relaxation of the defect in the dipole's cell, with a search for lower electronic states, in our DFT code, 14 runs (576 atoms): 41 to 69 s each on one H100.", "relaxations with a learned potential, and not DFT, 9 runs (576 atoms): 3 to 13 s each on one shared H100.", "HSE06 single point of the defect in the dipole's cell, with a search for lower electronic states, in our DFT code, 3 runs (576 atoms): 54 to 57 s each on one H100.", "HSE06 single point of the host alone in the dipole's cell, with a search for lower electronic states, in our DFT code (576 atoms): 46 s on one H100.", "r²SCAN relaxation of carriers that the clean core traps, in the dipole's cell, with a search for lower electronic states, in our DFT code, 2 runs (576 atoms): 335 to 360 s each on 32 vCPUs (AMD EPYC).", "dielectric-dependent r²SCAN hybrid single point of the defect in the dipole's cell, with a search for lower electronic states, in our DFT code (576 atoms): 67 s on one H100.", "dielectric-dependent r²SCAN hybrid single point of the host alone in the dipole's cell, with a search for lower electronic states, in our DFT code (576 atoms): 57 s on one H200.", "r²SCAN relaxation of the host alone in the perfect supercell, with a search for lower electronic states, in our DFT code (576 atoms): 321 s on 32 vCPUs (AMD EPYC).", "r²SCAN relaxation of the defect in the perfect supercell, with a search for lower electronic states, in our DFT code, 6 runs (576 atoms): 46 to 73 s each on one H100.", "HSE06 single point of the defect in the perfect supercell, with a search for lower electronic states, in our DFT code, 5 runs (576 atoms): 55 to 68 s each on one H100.", "HSE06 single point of the host alone in the perfect supercell, with a search for lower electronic states, in our DFT code (576 atoms): 47 s on one H100.", "dielectric-dependent r²SCAN hybrid single point of the defect in the perfect supercell, with a search for lower electronic states, in our DFT code (576 atoms): 93 s on one H100.", "dielectric-dependent r²SCAN hybrid single point of the host alone in the perfect supercell, with a search for lower electronic states, in our DFT code (576 atoms): 56 s on one H200."]}